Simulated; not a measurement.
{"formula": "CrPO4", "space_group": "Imma", "property": "lattice thermal conductivity", "of": {"temperature_K": 300}, "method": {"name": "the phonons' Boltzmann equation with three-phonon, four-phonon and isotope scattering but none by spins, and wave-like tunnelling between branches, on forces from r²SCAN+U", "program": "The DFT code, phono3py 4.13 and FourPhonon 1.3, with our own scripts for the force constants", "known_error": "Our test against measurement left out runs that failed such a check."}, "notes": ["The forces are those of the antiferromagnetic state that was calculated, at 0 K. Heat that the spins carry is left out, and so is their scattering of phonons. That scattering would lower the lattice's part, above all where the spins are disordered. In our test at 300 K, MnF₂, MnO and MnTe, and NiO and Fe₂O₃ with a U, came out at 0.7 to 1.4 times their measured conductivities, but Cr₂O₃ at 3.4 times.", "The crystal is taken as perfectly ordered, and any mixing of its elements on one kind of site, as in a solid solution, would usually lower the conductivity, and greatly if their masses differ widely.", "An element's sites are numbered in the order in which the structure lists them.", "Wavevectors q are in the reciprocal axes of the conventional cell. After ≡ comes the shortest equivalent one.", "The remaining notes are on the crystal's structure and ground state.", "In our tests on oxides, the gap in r²SCAN with a U missed measured ones by 0.5 eV on average, and was about as often too wide as too narrow.", "r²SCAN+U can choose the wrong magnetic order, or give one to a crystal that really has none."], "caution": "Some of these results are doubtful; see the notes after them.", "structure": {"cell": {"a": 10.451, "b": 12.935, "c": 6.316}, "sites": [["Cr", "4a", 0, 0, 0], ["Cr", "8g", 0.25, 0.1343, 0.25], ["P", "4e", 0, 0.25, 0.0823], ["P", "8g", 0.25, 0.5732, 0.25], ["O", "8h", 0, 0.1506, 0.9563], ["O", "8i", 0.1223, 0.25, 0.2271], ["O", "16j", 0.1389, 0.0096, 0.2151], ["O", "16j", 0.224, 0.1362, 0.5557]], "relaxed_in": "r²SCAN+U (U = 1 eV on Cr)", "starting_structure": "a measured one from the Crystallography Open Database"}, "values": {"conductivity_W_per_m_K": null}, "ground_state": {"method": "r²SCAN+U", "program": "dft", "energy_above_hull_meV_per_atom": 0, "magnetic_order": "antiferromagnetic"}, "notes_on_the_results": {"notes": ["The conductivity isn't settled, since the mesh of phonons is too coarse for it.", "The solution itself came to 19.5 W/(m K), as a mean over directions. That and the figures below may be far off, and count as no values. The force constants were fitted to the forces in 20 randomly displaced supercells, with Born charges found by perturbation theory with PBEsol+U, on the crystal as relaxed in that, with a U of 2.8 eV on Cr.", "By direction, the solution came to 14.4 W/(m K) along a, 19.4 along b and 24.9 along c.", "The heat capacity is 2.19 MJ/(m³ K). In displacements as large as classical thermal motion's, the cubic forces are 13% of the harmonic ones. The strongest bonds set that figure, which says little of a loosely held atom. Over all the modes, most of which carry little heat, the phonons' widths are on average 0.6% of their frequencies. Four-phonon collisions make 4% of the scattering of those that carry the heat.", "Half of the heat is carried by phonons below 84 cm⁻¹, and nine tenths below 206, in a spectrum that reaches 1282 and whose widest gap runs from 712 to 830. Half is carried by free paths of over 130 nm, in modes that hold 0.84% of the heat capacity. Half is carried by phonons that are faster than 4.2 km/s, and half by those that live longer than 27 ps. These medians follow whichever modes still carry the heat, so more scattering can raise them.", "By frequency, in steps of 50 cm⁻¹ from zero, the shares of the heat are 15, 50, 16, 8, 4 and 3%, with 4% above 300. By branch, counted from the lowest at each wavevector, the first 6 carry 26, 24, 21, 6, 3 and 2%, and the other 102 together 18%.", "These are the 8 modes with the largest shares of the heat on this mesh of 126 wavevectors, each with its number of equivalent wavevectors, its frequency, speed and lifetime, and their joint share: branch 1 at q = (0, 1/3, 0), ×2, 33 cm⁻¹, 3.7 km/s, 210 ps, 4.0%; branch 3 at q = (0, 1/3, 1/7), ×4, 87 cm⁻¹, 7.1 km/s, 34 ps, 4.0%; branch 1 at q = (0, 0, 1/7), ×2, 30 cm⁻¹, 4.3 km/s, 180 ps, 3.7%; branch 3 at q = (0, 1/3, 0), ×2, 72 cm⁻¹, 7.9 km/s, 40 ps, 3.5%; branch 3 at q = (0, 0, 1/7), ×2, 68 cm⁻¹, 8.1 km/s, 46 ps, 3.4%; branch 2 at q = (1/3, 1/3, 1/7), ×8, 79 cm⁻¹, 4.8 km/s, 28 ps, 2.9%; branch 2 at q = (0, 1/3, 0), ×2, 39 cm⁻¹, 4.4 km/s, 100 ps, 2.9%; branch 3 at q = (1/3, 0, 0), ×2, 82 cm⁻¹, 7.0 km/s, 31 ps, 2.8%. The modes nearest Γ also stand for the longer waves that the mesh misses, so their shares, and those of the lowest frequencies, depend on the mesh.", "It would be 4% higher without four-phonon scattering, the same with one isotope of each element, and the same by relaxation times. Tunnelling between modes gives 2% of it, or 0.38 W/(m K), which is left out of the shares of the heat above. Our own correction for the longest sound waves, which phono3py's mesh samples poorly, gives 18% of the conductivity. In grains of 100 nm, whose walls scatter every phonon, it is 9.27 W/(m K), or 47% as much. That includes 0.38 W/(m K) of tunnelling, which was calculated again with the walls' scattering added to the modes' widths. Of the heat in those grains, tunnelling aside, half is carried below 112 cm⁻¹ and nine tenths below 279, and the lowest three branches carry 50%. With tunnelling, the conductivity within such a grain is 6.49 W/(m K) along a, 8.51 along b and 12.8 along c.", "By the fitted force constants, the lowest optical mode at Γ is 97 cm⁻¹, moving the atoms mostly along c, with 45% of its kinetic energy on O (27% on O4 and 18% on O3), 33% on Cr (33% on Cr2) and 22% on P (22% on P2); and the lowest mode of the waves that double the cell, at the zone-boundary point q = (0, 0, 1) ≡ (0, 1, 0), is 73 cm⁻¹, moving the atoms mostly along c, with 42% of its kinetic energy on Cr (27% on Cr2 and 15% on Cr1), 41% on O (19% on O4 and 18% on O3) and 17% on P (17% on P2). A mode can be low because its atoms are heavy, so these shares needn't show which atom is held most loosely.", "A separate calculation of its harmonic spectrum, by frozen waves, found no imaginary mode at its own wavevectors."]}, "run_times": {"this_property": ["Drawing of randomly displaced supercells: 5 s on 4 vCPUs (AMD EPYC).", "r²SCAN+U single point, 24 runs (spin-polarised): from 33 s (216 atoms, 1 k-point) to 3.2 min (360 atoms, 2 k-points) on 16 vCPUs (AMD EPYC), summing to 36 min.", "PBEsol+U single point, 2 runs (72 atoms, spin-polarised): 19 s (12 k-points) and 42 s (54 k-points) on 16 vCPUs (AMD EPYC).", "PBEsol+U relaxation (72 atoms, 12 k-points, spin-polarised, 6 steps): 37 s on 16 vCPUs (AMD EPYC).", "PBEsol+U single point with band energies, 2 runs (72 atoms, 54 k-points, spin-polarised): 50 s (bands at 12 k-points) and 93 s (bands at 41 k-points) on 16 vCPUs (AMD EPYC).", "PBEsol+U DFPT permittivity and Born charges with their ground state (72 atoms, 24 k-points, 96-point k-mesh for the field's response in a reduced basis, spin-polarised): 17 min on 32 vCPUs (AMD EPYC).", "phono3py and FourPhonon, phonon Boltzmann transport with three-phonon scattering and randomly sampled four-phonon processes, after a fit of force constants to given forces (36 atoms, 126 three-phonon q-points): 8.1 min on 16 vCPUs (Intel Xeon).", "Together these used 22 vCPU-hours."]}}